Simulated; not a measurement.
{"formula": "MnCoB", "space_group": "Pmma", "property": "Bader charges", "method": {"name": "r²SCAN, with Bader's analysis of the density", "program": "our DFT code", "known_error": "In our tests on over 100 crystals, our DFT code's and VASP's mean charges of an element differed by 0.01 e in the median, and by about 0.3 e at most, in perchlorates, where our DFT code's match a calculation with all the electrons."}, "notes": ["Sites are numbered by element in the order of the structure's list, and are given only where an element's atoms differ by 0.05 e or more.", "A Bader charge is not an oxidation state: in a salt it's usually smaller, and in an alloy it also counts how the atoms share the space.", "Our own script averages the atoms' charges, and gives any maximum of the density on a bond between two like atoms of a non-metal or metalloid to those atoms.", "Electrons between the atoms, as in an electride, count as an atom's unless the density has a maximum there.", "The remaining notes are on the crystal's structure and ground state.", "r²SCAN can give a metal moments that are too large, or that the real one lacks, and can choose the wrong order."], "values": {"mean_charges_e": {"Mn": 0.79, "Co": -0.11, "B": -0.67}, "charges_of_unlike_sites_e": {"Mn1": 0.82, "Mn2": 0.77, "B1": -0.53, "B2": -0.74}, "mean_basin_volumes_Å3": {"Mn": 9.1, "Co": 10.4, "B": 8.3}}, "structure": {"cell": {"a": 9.985, "b": 2.904, "c": 5.754}, "sites": [["Mn", "2e", 0.25, 0, 0.1522], ["Mn", "4i", 0.047, 0, 0.7706], ["Co", "2f", 0.25, 0.5, 0.8062], ["Co", "4j", 0.1226, 0.5, 0.4281], ["B", "2e", 0.25, 0, 0.5525], ["B", "4j", 0.0865, 0.5, 0.0546]], "relaxed_in": "r²SCAN", "starting_structure": "a calculated one from the Alexandria database"}, "ground_state": {"method": "r²SCAN", "program": "our DFT code", "energy_above_hull_meV_per_atom": 0, "magnetic_order": "ferromagnetic"}, "run_times": {"this_property": ["Our DFT code, r²SCAN single point with Bader charges (18 atoms, 546 k-points, spin-polarised): 59 s on 16 vCPUs (AMD EPYC)."]}}